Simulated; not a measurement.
{"formula": "PaTaVO6", "space_group": "P-31c", "property": "band gap", "method": {"name": "HSE06, without phonons or spin–orbit coupling, but for the values that name the coupling", "program": "dft", "known_error": "In our tests on seven magnetic oxides of Ti or V, HSE06's gap was 0.9 to 2.2 eV wider than the measured one."}, "notes": ["HSE06's band edges were sought on its k-mesh, at points where the ground state's bands lie at or near their edges, and where its own levels pointed to a narrower gap. So a place that symmetry doesn't fix is usually taken from those bands, and is only rough.", "Excitations within a partly filled d shell can absorb light far below this gap.", "That is with the moments along c, and is only an estimate, since a magnet's band edges may be other states in the two methods.", "Coordinates of k are in the reciprocal axes of the conventional cell.", "The remaining notes are on the crystal's structure and ground state.", "Few compounds of Pa have been made, so a missing competing phase is likelier than usual.", "r²SCAN+U can choose the wrong magnetic order, or give one to a crystal that really has none."], "structure": {"cell": {"a": 5.535, "c": 8.711}, "sites": [["Pa", "2c", "1/3", "2/3", 0.25], ["Ta", "2d", "2/3", "1/3", 0.25], ["V", "2b", 0, 0, 0], ["O", "12i", 0.0265, 0.3594, 0.6309]], "relaxed_in": "r²SCAN+U (U = 1 eV on V)", "starting_structure": "a calculated one from the Alexandria database"}, "values": {"band_gap_eV": 2.53, "gap_type": "indirect", "valence_top_at": "near k = (0.31, 0.31, 0.46)", "conduction_bottom_at": "near k = (0.25, 0, 0)", "least_direct_gap_eV": 2.57, "least_direct_gap_at": "L", "band_gap_with_spin_orbit_eV": 2.44, "sizes_of_the_largest_moments_within_atomic_spheres_μB": {"V": 2.34}}, "ground_state": {"method": "r²SCAN+U", "program": "dft", "energy_above_hull_meV_per_atom": 160, "band_gap_eV": 1.45, "band_gap_with_spin_orbit_eV": 1.36, "magnetic_order": "antiferromagnetic"}, "notes_on_the_results": {"notes": ["The gap with spin–orbit coupling is HSE06's, less the 0.09 eV that the coupling takes from the gap in r²SCAN+U on this structure."]}, "run_times": {"this_property": ["HSE06 single point with band energies (18 atoms, 48 k-points, bands at 3 k-points, spin-polarised): 91 s on 16 vCPUs (AMD EPYC)."]}}